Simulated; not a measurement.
{"material": "Nb₃Te on Si(110)", "family": "metallic compounds on silicon and germanium", "design": {"semiconductor": "Si", "face": "(110)", "contact": "Nb3Te"}, "name": "Nb₃Te on Si(110)", "semiconductor": "Si", "semiconductor_face": "(110)", "contact": "Nb3Te", "contact_structure": "relaxed from COD 1523365", "contact_space_group": "Pm-3n", "spin": "none, so any magnetic order is left out", "terminating_element": null, "segregated_element": null, "method": "Periodic cells of alternating semiconductor and contact, each with two interfaces and its own orientation of the contact, which takes the strain. The learned potential PET-MAD chose each cell's endings and arrangement. Our DFT code then relaxed all but the semiconductor's middle in r²SCAN (PAW, 480 eV). A barrier joins r²SCAN's Fermi level to the bulk's HSE06 band edges through the electrostatic potential in that middle, with spin–orbit coupling in the valence edge. It and the interface energy are means of the cell's two interfaces. The interface energy is against the bulk semiconductor and the strained contact, whose strain energy is the learned potential's, at the chemical potentials given, which are in the middle of any range that is left free, and against the pure element for any added atoms. That with no reservoir has each cell at the potentials that favour it least, of those that the two crystals allow. A relaxation has settled once its forces are under 0.12 eV/Å and the next step promises under 0.03 eV, or once they are under 0.35 eV/Å and two steps have gained under 0.03 eV.", "check_against_measurements": {"summary": "This method failed its comparison with measurements on such contacts. Against published barriers of 12 compound contacts on Si and Ge, half of them sputtered nitrides and most with one reading, it was 0.30 eV off (root mean square). The difference between two contacts was 0.36 eV off, which is worse than the 0.26 eV of predicting none, and had the right sign in only 7 of 18 pairs that differ by 0.2 eV or more. Three of the nitrides, including the worst miss, had an amorphous layer at the interface, which the calculation lacks, but it fails without them too. SiGe and interface energies are unchecked. So these values are this method's, and aren't known to be a real contact's.", "properties": {}}, "notes": ["every interface is clean and at 0 K; the search lets the outer 3 to 4 Å of each crystal mix, which for a reactive metal can take up most or all of the contact, as that may be only 11 Å thick", "the search is short and can miss the lowest arrangement, and the barriers have no image lowering or band bending", "the k-mesh is shifted to leave out the zone's centre, so states at a band's very edge aren't sampled; a negative barrier means that the Fermi level lies in the band, and its size is rough", "VASP supplied the band edges' small steps from the k-mesh to the true extrema, and the spin–orbit shift"], "caution": "Some of these results are doubtful; see the notes after them.", "electron_barrier_eV": 0.51, "hole_barrier_eV": 0.6, "hse06_band_gap_eV": 1.12, "interface_energy_J_per_m2": -0.02, "interface_energy_with_no_reservoir_J_per_m2": 0.24, "values_are": "means over the cells", "cells_without_a_result": 0, "barrier_standard_error_eV": 0.39, "barrier_standard_error_is": "from the difference between a cell's two interfaces", "chemical_potentials_against_the_elements_eV": {"Si": 0.0, "Nb": -0.15, "Te": -0.46}, "cells": [{"contact_face": "(110)", "contact_strains_percent": [3.3, 3.3], "area_angstrom2": 41.8, "formula": "Nb27Si55Te6", "electron_barrier_eV": 0.51, "hole_barrier_eV": 0.6, "interface_energy_J_per_m2": -0.02, "rough_electron_barriers_at_the_semiconductors_upper_and_lower_faces_from_the_field_in_its_middle_eV": [0.9, 0.13], "depth_of_the_deepest_atom_whose_bonding_differs_from_the_bulks_angstrom": 3.9, "k_mesh": [6, 4, 1], "largest_force_eV_per_angstrom": 0.102, "relaxation_settled": true, "thickest_mixed_layer_angstrom": 2.3, "contact_atoms": 33, "contact_atoms_over_3.6_angstrom_from_the_semiconductors": 17, "structure_from_the_learned_potential": {"lattice_angstrom": [[0.0, 5.44, 0.0], [-7.693, 0.0, 0.0], [-1.912, 0.661, 39.745]], "species": ["Te", "Te", "Nb", "Nb", "Nb", "Nb", "Si", "Si", "Nb", "Si", "Si", "Nb", "Nb", "Si", "Si", "Si", "Si", "Si", "Si", "Si", "Si", "Si", "Si", "Si", "Si", "Si", "Si", "Si", "Si", "Si", "Si", "Si", "Si", "Si", "Si", "Si", "Si", "Si", "Si", "Si", "Si", "Si", "Si", "Si", "Si", "Si", "Si", "Si", "Si", "Si", "Si", "Si", "Si", "Si", "Si", "Si", "Si", "Si", "Nb", "Nb", "Si", "Si", "Si", "Si", "Si", "Si", "Nb", "Nb", "Nb", "Nb", "Nb", "Nb", "Te", "Te", "Nb", "Nb", "Nb", "Nb", "Nb", "Nb", "Te", "Te", "Nb", "Nb", "Nb", "Nb", "Nb", "Nb"], "cartesian_positions_angstrom": [[-6.21, 2.868, -14.871], [-2.301, 0.179, -14.682], [-5.111, 0.145, -13.902], [-3.443, 2.872, -13.522], [-0.255, 4.26, -13.06], [-0.272, 1.522, -13.006], [-5.368, 1.617, -11.87], [-5.401, 4.126, -11.847], [-3.056, 0.15, -11.75], [-1.894, 3.087, -11.434], [-0.403, 0.068, -10.839], [-7.145, 2.738, -10.303], [-4.058, 2.846, -9.995], [-1.856, 1.513, -9.658], [-4.318, 0.135, -9.457], [-6.598, 0.43, -9.047], [-5.782, 2.649, -7.841], [-7.577, 4.178, -7.699], [-1.877, 2.807, -7.705], [-3.836, 4.125, -7.644], [-5.774, 1.385, -5.819], [-1.908, 1.379, -5.798], [-3.854, 0.032, -5.746], [0.013, 0.012, -5.734], [-3.846, 4.08, -3.846], [0.0, 4.08, -3.846], [-1.923, 2.72, -3.846], [-5.77, 2.72, -3.846], [-1.923, 1.36, -1.923], [-5.77, 1.36, -1.923], [0.0, 0.0, -1.923], [-3.846, 0.0, -1.923], [0.0, 4.08, 0.0], [-3.846, 4.08, 0.0], [-5.77, 2.72, 0.0], [-1.923, 2.72, 0.0], [-5.77, 1.36, 1.923], [-1.923, 1.36, 1.923], [-3.846, 0.0, 1.923], [0.0, 0.0, 1.923], [-3.846, 4.08, 3.846], [0.0, 4.08, 3.846], [-1.923, 2.72, 3.846], [-5.77, 2.72, 3.846], [-1.939, 1.372, 5.797], [-5.761, 1.349, 5.758], [-0.015, 0.008, 5.755], [-3.838, -0.015, 5.793], [-0.031, 4.029, 7.625], [-5.75, 2.758, 7.64], [-3.83, 4.103, 7.757], [-1.951, 2.689, 7.769], [-0.055, 0.066, 9.42], [-5.745, 1.265, 9.437], [-3.833, 5.365, 9.774], [-1.944, 1.428, 9.796], [-5.961, 2.497, 11.413], [-7.607, 4.416, 11.461], [-4.839, 4.78, 12.261], [-0.999, 2.13, 12.313], [-3.6, 2.353, 12.408], [-2.081, 4.69, 12.698], [-6.18, 1.09, 13.547], [-6.71, 3.468, 13.65], [-4.139, 3.488, 14.473], [-0.649, 0.686, 14.482], [-3.35, 0.789, 14.636], [-1.262, 3.465, 14.99], [-6.171, 4.916, 15.769], [-6.18, 2.193, 15.954], [-3.25, 3.537, 16.853], [-1.465, 0.844, 16.858], [-4.266, 0.809, 17.647], [-0.397, 3.573, 17.734], [-7.137, 0.833, 18.601], [-5.239, 3.552, 18.606], [-2.356, 4.91, 19.548], [-2.354, 2.181, 19.544], [-7.139, 3.546, 20.479], [-5.229, 0.829, 20.458], [-4.267, 3.545, 21.355], [-0.401, 0.828, 21.349], [-3.298, 0.825, 22.255], [-1.438, 3.549, 22.238], [-6.151, 4.908, 23.189], [-6.15, 2.182, 23.188], [-3.38, 3.555, 24.143], [-1.366, 0.824, 24.069]]}, "structure_relaxed_in_r2scan": {"lattice_angstrom": [[0.0, 5.44, 0.0], [-7.693, 0.0, 0.0], [-1.906, 0.693, 39.757]], "species": ["Te", "Te", "Nb", "Nb", "Nb", "Nb", "Si", "Si", "Nb", "Si", "Si", "Nb", "Nb", "Si", "Si", "Si", "Si", "Si", "Si", "Si", "Si", "Si", "Si", "Si", "Si", "Si", "Si", "Si", "Si", "Si", "Si", "Si", "Si", "Si", "Si", "Si", "Si", "Si", "Si", "Si", "Si", "Si", "Si", "Si", "Si", "Si", "Si", "Si", "Si", "Si", "Si", "Si", "Si", "Si", "Si", "Si", "Si", "Si", "Nb", "Nb", "Si", "Si", "Si", "Si", "Si", "Si", "Nb", "Nb", "Nb", "Nb", "Nb", "Nb", "Te", "Te", "Nb", "Nb", "Nb", "Nb", "Nb", "Nb", "Te", "Te", "Nb", "Nb", "Nb", "Nb", "Nb", "Nb"], "cartesian_positions_angstrom": [[-6.249, 2.849, -14.933], [-2.331, 0.16, -14.728], [-5.148, 0.093, -13.954], [-3.469, 2.846, -13.565], [-0.28, 4.243, -13.076], [-0.274, 1.506, -13.042], [-5.399, 1.573, -11.955], [-5.422, 4.084, -11.895], [-3.077, 0.123, -11.737], [-1.907, 3.055, -11.471], [-0.408, 0.037, -10.852], [-7.164, 2.706, -10.354], [-4.101, 2.79, -10.097], [-1.861, 1.508, -9.69], [-4.291, 0.055, -9.466], [-6.562, 0.44, -9.075], [-5.788, 2.658, -7.87], [-7.571, 4.194, -7.699], [-1.869, 2.779, -7.72], [-3.844, 4.101, -7.639], [-5.77, 1.385, -5.83], [-1.903, 1.382, -5.787], [-3.844, 0.028, -5.745], [0.012, 0.012, -5.732], [-3.846, 4.08, -3.846], [0.0, 4.08, -3.846], [-1.923, 2.72, -3.846], [-5.77, 2.72, -3.846], [-1.923, 1.36, -1.923], [-5.77, 1.36, -1.923], [0.0, 0.0, -1.923], [-3.846, 0.0, -1.923], [0.0, 4.08, 0.0], [-3.846, 4.08, 0.0], [-5.77, 2.72, 0.0], [-1.923, 2.72, 0.0], [-5.77, 1.36, 1.923], [-1.923, 1.36, 1.923], [-3.846, 0.0, 1.923], [0.0, 0.0, 1.923], [-3.846, 4.08, 3.846], [0.0, 4.08, 3.846], [-1.923, 2.72, 3.846], [-5.77, 2.72, 3.846], [-1.916, 1.363, 5.801], [-5.744, 1.341, 5.76], [0.002, -0.006, 5.764], [-3.818, -0.019, 5.792], [-0.004, 4.014, 7.645], [-5.714, 2.747, 7.644], [-3.787, 4.082, 7.744], [-1.921, 2.655, 7.79], [-0.013, 0.07, 9.436], [-5.676, 1.236, 9.436], [-3.783, 5.318, 9.754], [-1.93, 1.4, 9.837], [-5.868, 2.505, 11.377], [-7.561, 4.255, 11.38], [-4.868, 4.836, 12.2], [-1.041, 2.144, 12.332], [-3.571, 2.53, 12.402], [-2.088, 4.748, 12.654], [-6.162, 1.164, 13.514], [-6.76, 3.574, 13.613], [-4.204, 3.601, 14.458], [-0.66, 0.724, 14.458], [-3.412, 0.829, 14.572], [-1.316, 3.506, 14.946], [-6.244, 4.966, 15.773], [-6.214, 2.241, 15.915], [-3.304, 3.555, 16.817], [-1.514, 0.86, 16.827], [-4.31, 0.844, 17.642], [-0.455, 3.585, 17.73], [-7.181, 0.853, 18.567], [-5.291, 3.574, 18.565], [-2.394, 4.936, 19.516], [-2.394, 2.199, 19.504], [-7.17, 3.56, 20.474], [-5.265, 0.838, 20.432], [-4.306, 3.558, 21.314], [-0.448, 0.846, 21.32], [-3.341, 0.839, 22.231], [-1.48, 3.566, 22.193], [-6.192, 4.915, 23.163], [-6.19, 2.183, 23.167], [-3.432, 3.561, 24.099], [-1.395, 0.825, 24.061]]}}], "notes_on_the_results": {"notes": ["at hole barriers under 0.25 eV the Fermi level is inside r²SCAN's own valence band, whose holes may hold the barrier up", "in its cell the two crystals have mixed, so the interface isn't abrupt: the barrier there is that of the mixed layer found, and not of the contact's own crystal and face, and the interface energy includes the heat of that reaction, as far as this thin cell and short search let it go", "the search could add or remove atoms at the chemical potentials given, as if from a reservoir, and the interface energy includes what that gained; had the two crystals been their only source, with pure elements left over, the same cells would give 0.24 J/m², or less if those elements reacted in turn"]}, "run_times": ["structure search with the learned potential PET-MAD, 5 runs (84 to 185 atoms): 477 to 1,069 s each on 16 vCPUs (AMD EPYC).", "r²SCAN relaxation in our DFT code (88 atoms): 81 s on 16 vCPUs (AMD EPYC).", "r²SCAN single point in our DFT code (88 atoms): 307 s on 16 vCPUs (AMD EPYC)."]}